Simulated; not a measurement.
{"formula": "ZnGe(SO4)3", "space_group": "R3c", "property": "band gap", "method": {"name": "HSE06, without phonons or spin–orbit coupling, but for the values that name the coupling", "program": "dft"}, "notes": ["HSE06's band edges were sought on its k-mesh, at points where the ground state's bands lie at or near their edges, and where its own levels pointed to a narrower gap. So a place that symmetry doesn't fix is usually taken from those bands, and is only rough.", "Coordinates of k are in the reciprocal axes of the conventional cell."], "caution": "The crystal's structure or ground state is in some doubt; see the notes after the results.", "structure": {"cell": {"a": 7.963, "c": 23.209}, "sites": [["Zn", "6a", 0, 0, 0.0047], ["Ge", "6a", 0, 0, 0.1988], ["S", "18b", 0.0545, 0.3668, 0.2712], ["O", "18b", 0.0791, 0.2276, 0.5623], ["O", "18b", 0.0938, 0.2137, 0.2485], ["O", "18b", 0.0953, 0.478, 0.6231], ["O", "18b", 0.1925, 0.4379, 0.3225]], "relaxed_in": "r²SCAN", "starting_structure": "a calculated one from the Materials Project"}, "values": {"band_gap_eV": 4.94, "gap_type": "indirect, but nearly direct", "valence_top_at": "near k = (0, 0, 0.83)", "conduction_bottom_at": "Γ", "least_direct_gap_eV": 4.96, "least_direct_gap_at": "Γ", "band_gap_with_spin_orbit_eV": 4.94}, "ground_state": {"method": "r²SCAN", "program": "dft", "energy_above_hull_meV_per_atom": 3, "band_gap_eV": 3.67, "magnetic_order": "none"}, "notes_on_the_results": {"notes": ["At their nearest, the two edges' k-points lie 0.23 Å⁻¹ apart.", "Spin–orbit coupling doesn't change the gap in r²SCAN on this structure, and so is taken not to change HSE06's.", "The remaining notes are on the crystal's structure and ground state.", "The crystal's relaxation moved far from the starting structure."], "on_the_method": {"known_error": "In our tests on crystals other than halides to which it gave 4 to 6 eV, HSE06 missed 14 measured band gaps by 0.4 eV on average, nearly always too narrow, and 28 edges of absorption by as much, either way."}}, "run_times": {"this_property": ["HSE06 single point with band energies (34 atoms, 16 k-points, bands at 3 k-points): 57 s on 16 vCPUs (AMD EPYC).", "r²SCAN+SOC single point with band energies (34 atoms, 25 k-points, with a search for the band edges over many further k-points): 81 s on 16 vCPUs (AMD EPYC).", "Together these used 37 vCPU-minutes.", "Of these, the runs added for a study of the band edges with spin–orbit coupling (methods run: r²SCAN+SOC) used 22 vCPU-minutes.", "A calculation may also rest on runs that weren't added for it."]}}